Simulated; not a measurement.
{"formula": "KHCO2", "space_group": "Cmcm", "property": "electric field gradients and quadrupole couplings", "method": {"name": "r²SCAN", "program": "dft", "known_error": "In our tests on 74 crystals, 83 quadrupole couplings of various elements lay typically 10% from the measured ones, and within 25% four times in five, though small ones can be far off."}, "notes": ["The gradients are for atoms at rest. Vzz is the tensor's principal value of largest size. A coupling is the size of eQVzz/h, for the isotope's tabulated quadrupole moment Q (Stone, IAEA, INDC(NDS)-0833, 2021).", "Our tests had no ²H. Where water or a CH₃, NH₃ or NH₄ group turns, a measured coupling is an average, and can be far smaller.", "The remaining notes are on the crystal's structure and ground state.", "The gap in r²SCAN is typically 20 to 30% too narrow, by our tests."], "values": {"sites": {"K": {"Vzz_1e21_V_per_m2": 0.51, "asymmetry": 0.12, "Vzz_axis": "at 76° to its shortest bond (to O)", "isotope": "39K", "quadrupole_coupling_size_MHz": 0.746, "highest_NQR_line_MHz": 0.374}, "H": {"Vzz_1e21_V_per_m2": 2.46, "asymmetry": 0.01, "isotope": "2H", "quadrupole_coupling_size_MHz": 0.17, "highest_NQR_line_MHz": 0.128}, "C": {"Vzz_1e21_V_per_m2": 4.2, "asymmetry": 0.35}, "O": {"Vzz_1e21_V_per_m2": -13.4, "asymmetry": 0.34, "isotope": "17O", "quadrupole_coupling_size_MHz": 8.28, "highest_NQR_line_MHz": 2.43}}}, "structure": {"cell": {"a": 5.895, "b": 6.75, "c": 6.88}, "sites": [["K", "4a", 0, 0, 0], ["H", "4c", 0, 0.4375, 0.25], ["C", "4c", 0, 0.6016, 0.25], ["O", "8g", 0.1897, 0.6872, 0.25]], "relaxed_in": "r²SCAN", "starting_structure": "a calculated one from the Materials Project"}, "ground_state": {"method": "r²SCAN", "program": "dft", "energy_above_hull_meV_per_atom": 96, "magnetic_order": "none"}, "notes_on_the_results": {"notes": ["Among the atoms of K, Vzz lies along 2 different directions."]}, "run_times": {"this_property": ["r²SCAN single point with electric field gradients (10 atoms, 294 k-points): 6 s on 4 vCPUs (AMD EPYC)."]}}